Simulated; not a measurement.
{"formula": "In3GaN4", "space_group": "Cm", "property": "surface energy and band edges", "of": {"face": "(2 0 -1)", "terminations": ["In, with N at 1.26 Å beneath it as cut", "In, with N at 0.64 Å beneath it as cut"]}, "method": {"name": "r²SCAN on a slab, with HSE06 for the band edges that are marked so", "program": "dft", "known_error": "We haven't tested such a face's values against measurement."}, "notes": ["The surface stress is rough: in our test on one face of a metal, it went from 0.8 to 1.9 N/m with the mesh and the thickness.", "The cut breaks 13.7 In–N (2.11 to 2.20 Å) bonds per nm², for the two new faces together.", "The slab's two sides differ, so its energy and stress are their means, and any pair of numbers is in the order of the terminations.", "The slab is bare and stoichiometric. A learned potential (PET-OMat) chose its cut and starting positions, from which r²SCAN relaxed it, with its middle held. A reconstruction may have been missed."], "caution": "Some of these results are doubtful; see the notes after them.", "values": {"mean_surface_energy_J_per_m2": 1.95, "ionisation_energy_eV": null, "electron_affinity_eV": null, "mean_tensile_surface_stress_averaged_over_directions_N_per_m": 0.4, "outer_atoms_move_out_from_slab_middle_A": [{"In": -0.22}, {"In": -0.4}]}, "structure": {"cell": {"a": 12.681, "b": 3.449, "c": 5.992, "beta": 117.93}, "sites": [["In", "2a", 0, 0, 0], ["In", "2a", 0.2441, 0, 0.9068], ["In", "2a", 0.4888, 0, 0.4893], ["Ga", "2a", 0.7457, 0, 0.4176], ["N", "2a", 0.1947, 0, 0.2137], ["N", "2a", 0.4337, 0, 0.0975], ["N", "2a", 0.6827, 0, 0.6624], ["N", "2a", 0.9213, 0, 0.5933]], "relaxed_in": "r²SCAN", "starting_structure": "an ordered model of a disordered alloy, made by putting other elements into a structure from the Materials Project or the Crystallography Open Database and relaxing it with the learned potential PET-OMat", "slab": {"atoms": 32, "thickness_A": 21.1, "surface_cell": {"a": 3.45, "b": 6.59, "gamma": 74.8}}}, "ground_state": {"method": "r²SCAN", "program": "dft", "energy_above_hull_meV_per_atom": 47, "magnetic_order": "none"}, "notes_on_the_results": {"notes": ["Once relaxed, the slab seems to have an electric field inside, which tilts its levels from one face to the other. So its levels are unreliable, and aren't given as values.", "Relaxing forms new In–N bonds of 2.25 Å in place of severed ones.", "It moves In atoms by up to 1.2 Å, so the values are of a face that has rearranged, and may no longer end as it was cut.", "The slab has no gap, because its faces have states of their own or charge passes between them. Moments or a larger reconstruction could open a gap and lower the energy.", "The remaining notes are on the crystal's structure and ground state.", "Another structure of this formula, one from the Materials Project in space group P6_3mc, lies 26 meV per atom below the crystal.", "In r²SCAN, a gap as narrow as this crystal's is often half the real one, or less."]}, "run_times": {"this_property": ["The learned potential PET-OMat, first guess at the structure, which DFT may not use (8 atoms): 6 s on 4 vCPUs (AMD EPYC).", "The learned potential PET-OMat, screening and relaxations of candidate slabs, 4 runs (at most 128 atoms): from 57 s (1 face) to 4.7 min (14 faces) on 16 vCPUs, summing to 7.8 min.", "r²SCAN single point, 27 runs: from 13 s (16 atoms, 150 k-points) to 4.1 min (64 atoms, 72 k-points, cell with vacuum) on 16 vCPUs (AMD EPYC), summing to 33 min.", "r²SCAN single point, 6 runs: from 19 s (8 atoms, 270 k-points) to 63 s (32 atoms, 25 k-points, cell with vacuum) on 4 vCPUs, summing to 2.9 min.", "r²SCAN relaxation in a fixed cell (32 atoms, 16 k-points, cell with vacuum, 4 steps): 99 s on 4 vCPUs (Intel Xeon 6975P-C).", "r²SCAN relaxation in a fixed cell, 7 runs (cell with vacuum): from 24 s (24 atoms, 28 k-points, 5 steps) to 3.3 min (64 atoms, 36 k-points, 6 steps) on 16 vCPUs (AMD EPYC), summing to 9.0 min.", "r²SCAN single point with band energies (48 atoms, 25 k-points, bands at 20 k-points, cell with vacuum): 62 s on 16 vCPUs (AMD EPYC).", "r²SCAN single point with band energies, 2 runs (8 atoms, bands at 1 k-point): 8 s (135 k-points) and 8 s (225 k-points) on 4 vCPUs (AMD EPYC).", "HSE06 single point (8 atoms, 135 k-points): 16 s on 16 vCPUs (AMD EPYC).", "HSE06 single point, 3 runs (cell with vacuum): from 7.2 min (32 atoms, 9 k-points) to 42 min (48 atoms, 12 k-points) on 16 vCPUs (AMD EPYC), summing to 64 min.", "Together these used 31 vCPU-hours.", "These runs were for 6 cuts of its faces together."]}}